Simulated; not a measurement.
{"formula": "TlScPuBr6", "space_group": "P-31c", "property": "relaxed structure and formation energy", "method": {"name": "r²SCAN+U (U = 1 eV on Pu)", "program": "dft", "known_error": "On 18 oxides and halides of Np and Pu in our tests, each left out of the fit of its elements' energies, it missed measured formation enthalpies by 0.04 eV per atom on average, but, partly against estimated enthalpies, it put some halides 0.05 to 0.27 too low."}, "notes": ["A learned potential took the relaxation's first steps, and DFT finished it. No distortion of lower symmetry was looked for, except any that an order of spins or orbitals brings, so the crystal may be unstable against one.", "The values with spin–orbit coupling rest on a further run, with no atom moved and the spins started along c. All the others leave it out.", "The hull is built from a list of measured and predicted phases of these elements, in the same method. Most of those were relaxed by a learned potential and then loosely by DFT, which in a few left the potential's cell as it was.", "The energies of the metals with a U, and of O₂, F₂ and Cl₂, each have a shift that is fitted to measured formation enthalpies.", "The density takes Pu's mass number as 244.", "Our list of phases has no other structure of this formula, so none was compared.", "The moments on plutonium are the spins alone, without the orbital moment, which opposes the spin and is usually as large or larger. The real moments on plutonium, and their order, may be quite different, or they may vanish. With five 5f electrons plutonium's real moment is about 1 μB at most, and with six it is zero, so a larger spin here doesn't mean a larger real moment.", "Plutonium has no stable isotope, so this crystal is radioactive.", "The formation energy isn't corrected for spin–orbit coupling.", "In our tests on NpO₂ and PuO₂, the gap in r²SCAN+U was 0.9 to 1.4 eV too narrow (against the measured gaps in McCleskey et al., J. Appl. Phys. 113, 013515, 2013).", "With spin–orbit coupling a gap in r²SCAN+U is usually too narrow, so it needn't be nearer the real one than the gap without.", "r²SCAN+U can choose the wrong magnetic order, or give one to a crystal that really has none."], "caution": "Some of these results are doubtful; see the notes after them.", "values": {"formation_energy_eV_per_atom": -1.726, "energy_above_hull_meV_per_atom": 38, "band_gap_eV": 0.1, "gap_is_direct": false, "least_direct_gap_eV": 0.14, "density_g_per_cm3": 4.89, "volume_Å3_per_atom": 36.73, "magnetic_order": "ferromagnetic", "kind_of_order_is_decided_in_this_method": false, "net_moment_μB_per_formula_unit": 6.0, "band_gap_with_spin_orbit_eV": 0.0, "dimensions_of_bonding": 3, "is_polar": false, "nearest_neighbours_Å": {"Sc–Br": 2.69, "Pu–Br": 2.99, "Tl–Br": 3.32}, "neighbours": {"Tl": "6 Br at 3.32 Å [TlBr₆ octahedron]", "Sc": "6 Br at 2.69 Å [ScBr₆ octahedron, angles 88 to 94°]", "Pu": "6 Br at 2.99 Å [PuBr₆ octahedron, angles 77 to 95°]", "Br": "1 Sc at 2.69 Å, 1 Pu at 2.99 Å and 1 Tl at 3.32 Å"}, "lowest_mixture_of_other_formulas": [{"formula": "ScBr3", "space_group": "R-3", "share_of_atoms": 0.444, "formation_energy_eV_per_atom": -1.967, "structure_is_by_analogy": true}, {"formula": "Pu2Br5", "space_group": "P2_1/m", "share_of_atoms": 0.311, "formation_energy_eV_per_atom": -1.983, "structure_is_by_analogy": true}, {"formula": "Tl2PuBr5", "space_group": "Pnma", "share_of_atoms": 0.178, "formation_energy_eV_per_atom": -1.531, "structure_is_from": "Alexandria"}, {"formula": "Tl", "share_of_atoms": 0.067}], "energy_above_that_mixture_meV_per_atom": 38}, "structure": {"cell": {"a": 7.386, "c": 13.996}, "sites": [["Tl", "2b", 0, 0, 0], ["Sc", "2c", "1/3", "2/3", 0.25], ["Pu", "2d", "2/3", "1/3", 0.25], ["Br", "12i", 0.0313, 0.3812, 0.1372]], "relaxed_in": "r²SCAN+U (U = 1 eV on Pu)", "before_relaxation": {"source": "a calculated one from the Alexandria database", "space_group": "P-31c", "cell": {"a": 7.296, "c": 14.637}, "sites": [["Tl", "2b", 0, 0, 0], ["Sc", "2c", "1/3", "2/3", 0.25], ["Pu", "2d", "2/3", "1/3", 0.25], ["Br", "12i", 0.0261, 0.3771, 0.1403]]}}, "notes_on_the_results": {"notes": ["Through its 6 Br, Tl shares corners with 6 Sc and 6 Pu. Through its 6 Br, Sc shares edges with 3 Pu, and corners with 6 Tl. Through its 6 Br, Pu shares edges with 3 Sc, and corners with 6 Tl.", "The formation energy is relative to hcp Tl, hcp Sc (ferromagnetic in r²SCAN, unlike the real metal; the moments lower that metal by about 40 meV per Sc atom), Pu's fitted energy and solid Br₂.", "The magnetic order is undecided, since the lowest states are too close to rank with confidence.", "An order of the f orbitals strains the crystal by up to 0.5% and shifts atoms by up to 0.02 Å, which is averaged out in the structure that is given.", "Occupations of the f shells' natural orbitals, out of 1 for each spin, with U = 1 eV on Pu: Pu, majority 0.99 × 4, 0.97, 0.81, 0.03 and minority 0.02 × 3, 0.01 × 3, 0.00. These 5f orbitals are found without spin–orbit coupling, which would mix them, so the real states are combinations of them.", "The electrons with a U may settle in several states, and this is the lowest that a search found in this cell. The orbitals with a U have less symmetry than the starting structure, and the atoms were free to follow.", "The band gap is indirect, from Γ to M. Both edges of the gap belong to the majority spin. The least direct gap within one spin lies at M.", "With spin–orbit coupling it has no gap, as the valence and conduction bands, of both spins together, overlap by at least 0.02 eV."]}, "run_times": {"relaxation_and_ground_state": ["The learned potential PET-OMat, first guess at the structure, which DFT may not use (18 atoms): 12 s on 4 vCPUs (AMD EPYC).", "r²SCAN+U single point, 10 runs (18 atoms, spin-polarised): from 44 s (12 k-points, light settings) to 6.2 min (32 k-points) on 4 vCPUs (Intel Xeon), summing to 25 min.", "r²SCAN+U single point, 13 runs (spin-polarised): from 24 s (18 atoms, 24 k-points, light settings) to 6.8 min (18 atoms, 32 k-points) on 16 vCPUs (Intel Xeon), summing to 24 min.", "r²SCAN+U search for the lowest filling of the orbitals, 3 runs (18 atoms, 4 k-points, spin-polarised, light settings): 45 s to 16 min each on 4 vCPUs (Intel Xeon), summing to 17 min.", "r²SCAN+U single point, with its SCF unconverged (18 atoms, 32 k-points, spin-polarised): 16 min on 4 vCPUs (Intel Xeon).", "r²SCAN+U relaxation, 5 runs (18 atoms, spin-polarised): from 88 s (32 k-points, 2 steps) to 13 min (75 k-points, 12 steps) on 16 vCPUs (Intel Xeon), summing to 32 min.", "r²SCAN+U single point with band energies, 3 runs (18 atoms, spin-polarised): from 51 s (16 k-points, bands at 14 k-points) to 2.0 min (60 k-points, bands at 77 k-points) on 16 vCPUs (Intel Xeon), summing to 4.3 min.", "r²SCAN+U+SOC single point with band energies (18 atoms, 16 k-points, bands at 14 k-points): 8.3 min on 16 vCPUs (Intel Xeon).", "Together these used 22 vCPU-hours."]}}